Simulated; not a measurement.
{"formula": "CuAg8", "space_group": "C2/m", "property": "optical response and colour of a metal", "method": {"name": "r²SCAN", "program": "dft", "known_error": "In our tests on 21 metals, its reflectance near 633 nm missed the measured one by 4 percentage points in the median, but by 19 to 28 in copper, TiN and AuAl₂, and in an earlier test by 38 in VN."}, "notes": ["The spectrum is that of independent particles, without local fields or spin–orbit coupling. The free electrons' damping isn't calculated, but taken as 0.1 eV. The transitions between bands are smeared by 0.1 eV, and their lifetimes, which would smooth peaks and dips, are left out.", "A reflectance is a flat surface's at normal incidence, and the colour is that of its mirror reflection in daylight. They and ε are means over polarisations. The film is free-standing and has that mean ε, and the sunlight is AM1.5G. The sphere is far smaller than the wavelength, and a value for a range is a mean over photon energy.", "r²SCAN puts the filled d bands of Ag too high, so any transitions from them begin too low, in a true metal by some tenths of an eV.", "The lowest plasmon is taken as the first energy at which ε₁ rises through zero with an ε₂ under 2, or under 5 if that zero is sharp."], "caution": "The crystal's structure or ground state is in some doubt; see the notes after the results.", "values": {"unscreened_plasma_energy_of_free_electrons_eV": 8.81, "least_unscreened_plasma_energy_over_polarisations_eV": 8.75, "polarisation_of_plasmon_and_onset": "none, as they are those of the mean ε", "lowest_plasmon_eV": null, "interband_onset_eV": null, "reflectance_percent": {"450 nm": 76, "550 nm": 91, "633 nm": 96, "650 nm": 97}, "permittivity_at_633_nm": {"ε1": -16, "ε2": 1.3}, "interband_ε2": {"0.5 eV": 11, "0.75 eV": 2.8, "1 eV": 1.1, "1.25 eV": 0.58, "1.5 eV": 0.33, "2 eV": 0.31, "3 eV": 1.6, "5 eV": 4.0}, "plasmonic_quality_−ε1/ε2_at_633_nm": 13, "colour_CIELAB": {"L*": 96, "a*": 0, "b*": 11, "C*": 11}, "sunlight_absorbed_by_an_opaque_piece_percent": 10, "daylight_through_a_10_nm_film_percent": 59, "width_of_hyperbolic_range_eV": 0.0, "absorption_of_a_small_sphere_in_water_um2_per_um3": {"400 to 700 nm": 50, "700 to 1350 nm": 0.4}, "mean_interband_ε2_from_800_to_2500_nm": 2.1}, "structure": {"cell": {"a": 14.781, "b": 2.886, "c": 7.042, "beta": 91.87}, "sites": [["Cu", "2a", 0, 0, 0], ["Ag", "4i", 0.1099, 0, 0.6578], ["Ag", "4i", 0.2219, 0, 0.3292], ["Ag", "4i", 0.339, 0, 0.0068], ["Ag", "4i", 0.4474, 0, 0.6843]], "relaxed_in": "r²SCAN", "starting_structure": "a calculated one from the Open Quantum Materials Database"}, "ground_state": {"method": "r²SCAN", "program": "dft", "energy_above_hull_meV_per_atom": 41, "magnetic_order": "none"}, "notes_on_the_results": {"notes": ["The free electrons' plasma energy is 8.81 eV (8.9 at 6° from a, 8.8 nearly perpendicular to the ab plane and 8.7 along b). The mean ε₁ first rises through zero at 3.43 eV, but with an ε₂ of 3.1 that is too damped to count as a plasmon. With such a loss a zero counts only if its width is under a fifth of its energy, and this one's width is 1.31 eV. The mean ε has no plasmon up to 23 eV.", "Up to 8 eV, the mean ε₂ of the transitions between bands has a local peak of 5.6 at 4.0 eV. It is already over 1 at 0.3 eV, the lowest energy that is looked at, so no onset is given. But it falls under 1 higher up. Counting only energies below 5 eV, it stays there longest from 1.05 eV, and that stretch ends at 2.25 eV.", "Between 0.5 and 5 eV, a small sphere of it in water absorbs with its most prominent peak at 3.01 eV, where its cross-section for each volume is 171 μm² per μm³ and ε is −3.5 + 1.7i for the polarisation that absorbs most. The sphere's plasmon needs ε₁ near −3.5 and a small ε₂.", "From 3.77 eV to 3.94 eV, ε₁ is negative for one polarisation and positive for another, and that is the widest of several such stretches. But to count as hyperbolic it has to be larger in size than ε₂ in both, and no such range is 0.05 eV wide. Within that stretch it comes nearest at 3.87 eV, where ε is −0.40 + 5.4i at 8° from c and 0.42 + 5.4i along b.", "The remaining notes are on the crystal's structure and ground state.", "Another structure of this formula, one from OQMD in space group I4/mmm, lies 10 meV per atom below the crystal."]}, "run_times": {"this_property": ["r²SCAN single point with independent-particle optics (9 atoms, 450 k-points, 134 bands, k·p interpolation between the k-points): 3.6 min on 4 vCPUs (Intel Xeon)."]}}